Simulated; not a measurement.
{"formula": "Ta0.5V0.5", "space_group": "Im-3m", "property": "random alloy", "of": {"alloy": "Ta1-xVx", "x": 0.5}, "method": {"name": "r²SCAN on a special quasirandom cell of 60 atoms, at 0 K and without the entropy of mixing", "program": "The DFT code, and icet 4.0 for the arrangement", "known_error": "In our tests on six alloys of two metals, the mixing energy missed the measured or fitted one by 17 meV per atom on average, and by 48 in Cu–Au."}, "notes": ["Neither end member was found to have moments, and the cell was calculated without spin.", "The distances are means over each shared site's 8 nearest atoms.", "The formation energy is relative to bcc Ta and bcc V."], "values": {"mixing_energy_meV_per_atom": 60.4, "interaction_parameter_eV_per_shared_site": 0.242, "formation_energy_eV_per_atom": 0.06, "density_g_per_cm3": 12.2, "volume_Å3_per_atom": 15.78, "volume_above_vegards_law_percent": 1.6, "mean_nearest_neighbour_distances_Å": {"Ta–Ta": 2.81, "Ta–V": 2.74, "V–V": 2.67}}, "structure": {"cell": {"a": 3.16}, "sites": [[{"Ta": 0.5, "V": 0.5}, "2a", 0, 0, 0]], "relaxed_in": "r²SCAN", "starting_structure": "one between the relaxed Ta and V, both begun in the structure of Ta, which is a measured one from the Crystallography Open Database"}, "ground_state": {"method": "r²SCAN", "program": "dft", "energy_above_hull_meV_per_atom": 164}, "notes_on_the_results": {"notes": ["Among measured and predicted phases the hull is of TaV2 (P6_3/mmc) and Ta (P-42_1m), and lies 104 meV per atom below the end members in this structure, from which the mixing energy is taken.", "The mixing energy takes the end members on the cell's own k-points, and would be 60.9 meV per atom with them on their usual meshes. In our tests on small cells of metals, the k-points left errors of up to 4 meV per atom in the mixing energy.", "The structure is the supercell's average, in Ta's symmetry, and the atoms lie up to 0.18 Å from its sites. A learned potential took the relaxation's first steps, and DFT finished it.", "Another structure of this formula, one from OQMD in space group P6_3/mmc, lies 142 meV per atom below the crystal. That structure has a formation energy of −0.082 eV per atom and 15.8 Å³ per atom, and is listed with 12 atoms in its primitive cell. On its own mesh of k-points, that structure's gap is zero in r²SCAN.", "The TaV₂ on the hull lies 15 meV per atom below a measured form, which is in space group Fd-3m (COD 1527465)."]}, "run_times": {"this_property": ["r²SCAN single point, 14 runs: from 1 s (1 atom, 15×15×15 k-mesh, light settings) to 18 s (2 atoms, 2,048 k-points, spin-polarised, light settings) on 4 vCPUs, summing to 79 s.", "r²SCAN single point (60 atoms, 100 k-points): 13 min on 16 vCPUs (AMD EPYC).", "r²SCAN relaxation, 7 runs (1 atom): from 5 s (17×17×17 k-mesh, 4 steps) to 28 s (26×26×26 k-mesh, spin-polarised, 4 steps) on 4 vCPUs, summing to 1.8 min.", "r²SCAN relaxation (60 atoms, 48 k-points, 6 steps): 35 min on 16 vCPUs (Intel Xeon).", "r²SCAN single point with band energies, 2 runs (1 atom): 2 s (14×14×14 k-mesh, bands at 376 k-points) and 2 s (15×15×15 k-mesh, bands at 467 k-points) on 4 vCPUs.", "r²SCAN single point with density of states (1 atom, 20×20×20 k-mesh): 2 s on 4 vCPUs (Intel Xeon).", "r²SCAN+SOC single point with density of states (1 atom, 20×20×20 k-mesh): 8 s on 4 vCPUs (Intel Xeon).", "The learned potential PET-OMat, first guess at the structure, which DFT may not use (1 atom): 11 s on 4 vCPUs (AMD EPYC).", "The learned potential PET-MAD, relaxations of the shaken end members, with the choice of their supercell (60 atoms): 44 s on 4 vCPUs (AMD EPYC).", "icet and the learned potential PET-MAD, search for a special quasirandom structure, and its relaxation to start DFT from (60 atoms): 27 s on 4 vCPUs (AMD EPYC).", "Together these used 13 vCPU-hours.", "Of these, the runs added for a random alloy's supercell used 13 vCPU-hours.", "Its runs, timed or not, include those on its pure end members."]}}